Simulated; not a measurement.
{"formula": "LaPtZnGe2", "space_group": "I-4m2", "property": "electric field gradients and quadrupole couplings", "method": {"name": "r²SCAN", "program": "dft", "known_error": "These runs use's own PAW data, which differ from the ground state's."}, "notes": ["The gradients are for atoms at rest. Vzz is the tensor's principal value of largest size. A coupling is the size of eQVzz/h, for the isotope's tabulated quadrupole moment Q (Stone, IAEA, INDC(NDS)-0833, 2021).", "Spin–orbit coupling is left out, which can move the gradients at and beside Pt. In our tests it moved some heavy elements' by next to nothing, and Bi's in Bi₂Se₃ by over half.", "We haven't compared a gradient at Pt with measurement, so the known error doesn't cover it."], "caution": "Some of these results are doubtful; see the notes after them.", "structure": {"cell": {"a": 4.264, "c": 10.614}, "sites": [["La", "2a", 0, 0, 0], ["Pt", "2c", 0, 0.5, 0.25], ["Zn", "2d", 0, 0.5, 0.75], ["Ge", "4e", 0, 0, 0.3806]], "relaxed_in": "r²SCAN", "starting_structure": "a guess, made by putting other elements into a known structure and scaling its cell"}, "values": {"sites": {"La": {"Vzz_1e21_V_per_m2": -0.46, "asymmetry": 0.0, "isotope": "139La", "quadrupole_coupling_size_MHz": 2.27, "highest_NQR_line_MHz": 0.486}, "Pt": {"Vzz_1e21_V_per_m2": -8.16, "asymmetry": 0.0, "Vzz_axis": "along c"}, "Zn": {"Vzz_1e21_V_per_m2": -2.06, "asymmetry": 0.0, "isotope": "67Zn", "quadrupole_coupling_size_MHz": 6.07, "highest_NQR_line_MHz": 1.82}, "Ge": {"Vzz_1e21_V_per_m2": 6.74, "asymmetry": 0.17, "isotope": "73Ge", "quadrupole_coupling_size_MHz": 32.0, "highest_NQR_line_MHz": 5.31}}}, "ground_state": {"method": "r²SCAN", "program": "dft", "energy_above_hull_meV_per_atom": 38, "magnetic_order": "none"}, "notes_on_the_results": {"notes": ["By Löwdin's projections in the DFT code, Pt's d orbitals hold 9.07 electrons, and dxy + dx²−y² − (dxz + dyz)/2 − dz² is +0.08, with z along the axis of Vzz. These counts move charge from anions to cations, so they compare only between sites with like neighbours, and to about 0.03 electron. A positive imbalance makes Vzz more positive, but uneven p orbitals, which aren't counted, often outweigh it.", "The gradient at Pt is what is left of large parts that cancel.", "At La, Zn and Ge, a coarser mesh of k-points may change the gradient by up to a quarter, or by 0.04 × 10²¹ V/m² where it is small.", "The remaining notes are on the crystal's structure and ground state.", "The crystal lies 38 meV per atom above another structure of this formula, one built by analogy with a form of LaPtAuGe₂, in space group P4/nmm."]}, "run_times": {"this_property": ["r²SCAN single point with electric field gradients (5 atoms, 4,000 k-points): 2.3 min on 4 vCPUs (Intel Xeon).", "r²SCAN single point with electric field gradients on a coarser k-mesh as a check (5 atoms, 1,944 k-points): 46 s on 4 vCPUs (Intel Xeon).", "r²SCAN single point (5 atoms, 864 k-points): 19 s on 4 vCPUs (Intel Xeon).", "Together these used 14 vCPU-minutes."]}}